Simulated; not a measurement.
{"formula": "TeO3", "space_group": "R-3c", "property": "point defect", "of": {"defect": "C on O's site"}, "method": {"name": "r²SCAN supercell at one k-point, searched from several starting structures in PBEsol, relaxed in VASP, given its energies by single points in our DFT code, corrected for its size, and set against HSE06's band edges", "program": "VASP 6.6.1 for the supercells' structures, with our DFT code for their energies, our DFT code for the band edges and the permittivity, and pydefect 0.10.1 for the correction", "known_error": "Twenty-four acceptors' levels were 0.26 eV from measured ones on average, and mostly too deep; formation energies were 0.5 eV off for Schottky and Frenkel pairs, nearly all in halides, and a like calculation of neutral oxygen vacancies was 0.8 eV off. All those tests but the oxygen vacancies' had VASP's energies for the supercells, and not our DFT code's. The cells weren't relaxed again in our DFT code, which would usually change the energies only slightly."}, "notes": ["Charges from +4 to −2 were calculated, in a supercell of 64 atoms whose images lie 9.9 Å apart. There, at one mean-value k-point, away from Γ, VASP relaxed 23 defect structures with PBEsol, and then, with r²SCAN, the best at each charge that the defect held. A relaxation stops, often at its first step in the second functional, once it is predicted to gain under 4 meV more in the first or 8 meV in the second, and that gain is counted. One that runs out of steps may have up to 50 meV left. The size correction (after Kumagai and Oba) uses a static permittivity of 11.6 to 14.7 by axis.", "The remaining notes are on the crystal's structure and ground state.", "The gap in r²SCAN is typically 20 to 30% too narrow, by our tests."], "caution": "Some of these results are doubtful; see the notes after them.", "values": {"host_band_gap_eV": 2.93, "stable_charges": null, "transition_levels": [{"charges": "+4/+3", "above_valence_band_eV": null, "below_conduction_band_eV": null}, {"charges": "+3/+2", "above_valence_band_eV": null, "below_conduction_band_eV": null}, {"charges": "+2/0", "above_valence_band_eV": 2.6, "below_conduction_band_eV": 0.33}], "formation_energy_with_fermi_level_at_valence_band_top_eV": {"+4": null, "+3": null, "+2": 1.81, "+1": 4.47, "0": 7.0, "-1": 10.89}, "formation_energy_with_fermi_level_in_mid_gap_eV": null, "growth_for_these_energies": {"chemical_potentials_from_elements_at_0_K_eV": {"C": -3.2, "O": -0.45}, "in_equilibrium_with": ["solid Te₂O₅ from the Materials Project", "solid CO₂ from the Materials Project"]}, "unpaired_electrons": {"+4": null, "+3": null, "+2": 0, "0": 0}}, "structure": {"cell": {"a": 4.945, "c": 13.079}, "sites": [["Te", "6b", 0, 0, 0], ["O", "18e", 0.3644, 0, 0.25]], "relaxed_in": "r²SCAN", "starting_structure": "a measured one from the Crystallography Open Database"}, "ground_state": {"method": "r²SCAN", "program": "our DFT code", "energy_above_hull_meV_per_atom": 0, "magnetic_order": "none"}, "notes_on_the_results": {"notes": ["Aligned by the mean electrostatic potential, HSE06's valence-band top lies 0.90 eV below r²SCAN's, and its conduction-band bottom 0.14 eV above r²SCAN's, whose gap is 1.90 eV with the supercell's settings. These values leave out spin–orbit coupling, which hardly changes the ground state's gap. Unless it is said below, a deep level stays put while those edges move, so its depth changes by that edge's shift.", "The formation energies and levels are from single points in our DFT code with r²SCAN, at the same k-point, on the structures that VASP relaxed: the perfect cell's and the defect's at charges of +4, +3, +2, +1, 0, −1 and −2. The elements' energies are our DFT code's too, as the chemical potentials are. The structures, the spins, the orbitals that decide which states count and the relaxation that follows a capture are VASP's. So are r²SCAN's own gap and band edges above.", "The level (+2/0) takes more than one electron at once, but there the charge +1 lies 0.07 eV higher, so near that a negative U isn't shown.", "At a charge of 0, it has 3 O at 1.26 to 1.32 Å, where O had 2 Te at 1.92 Å, and lies 2.9 Å off the site, and one O atom has moved 0.7 Å off its site. At a charge of +2, it has 3 O at 1.26 to 1.31 Å, where O had 2 Te at 1.92 Å, and lies 3.0 Å off the site. At a charge of +3, with one unpaired electron and 68% of the atoms' spin on two Te and five O, it has 3 O at 1.29 Å, where O had 2 Te at 1.92 Å, and lies 3.0 Å off the site. At a charge of +4, it has 3 O at 1.25 to 1.31 Å, where O had 2 Te at 1.92 Å, and lies 3.0 Å off the site.", "By these energies the crystal can't form from O₂ at 1000 K and 1 bar (−1.10 eV for O), so the growth that needs the least of that gas is taken, whether or not it is the best.", "Not every starting structure settled in the search for a distortion that traps an electron at a charge of +2, so a lower state at a charge of +1 may have been missed.", "Where this defect's charge is +3, +2, +1, −1 or −2, an atom has left its site, or a carrier lies some way off, so the defect has no clear centre. The size correction's point charge is then put at whichever of several places, among the defect's parts, makes the correction largest. One point charge describes so extended a defect only roughly, so those energies and their levels are less sure.", "With the Fermi level at the valence-band top, the formation energy is 13.87 eV at a charge of −2. By these runs that charge is never stable, and in a larger cell the defect may not keep it.", "With the Fermi level near enough to the valence-band top its energy is below zero, so it would form until it had pushed the Fermi level back.", "The size correction reaches 2.3 eV, so the energy at a charge of +4 is less sure. The charge +3 came out stable by no more than this method's error, so it may not be stable at all. No charge more positive than +4 was calculated, though it may reach one, so a level may be missing, and the formation energy too high. At a charge of 0, +2, +3 and +4 it has moved so far that it is really an interstitial beside a vacancy. Only the nearest neighbours are listed, so longer bonds may be left out. HSE06 often makes so wide a gap too narrow, by a few tenths of an eV or, in the widest, by over 2 eV, so levels may lie further from one edge or both than is given, and one just inside the true gap may be missed. The edges' error also passes into the formation energies of charged states, and of those with a shallow or localised carrier.", "Any figure here that rests on the energy at a charge of −2 may be only rough. The size correction takes the defect for one point charge, which fits at least one of its states there poorly.", "At some charges this defect may be lower with a carrier that traps itself beside it, since such a trap wasn't sought at every charge. So the values that this is likeliest to change aren't given, and the others are for the structures that were found.", "At one or more charges, the potentials at the distant atoms, on which the correction for the supercell's size is aligned, disagree among themselves. So that correction is unusually uncertain there, and the values that it's likeliest to spoil aren't given.", "With two or more holes, this defect may have a lower structure than the search found, since the atoms around it can then bond or move in more ways than were tried. So the values that this is likeliest to change aren't given, and the others are for the structures that were found."]}, "run_times": {"this_property": ["Our DFT code, r²SCAN single point, 9 runs: from 5 s (8 atoms, 100 k-points) to 97 s (64 atoms, 1 k-point, spin-polarised, charged cell) on 4 vCPUs, summing to 8.7 min.", "Our DFT code, HSE06 single point with band energies (8 atoms, 100 k-points, bands at 2 k-points): 22 s on 16 vCPUs (AMD EPYC).", "Our DFT code, r²SCAN single point with band energies (8 atoms, 6×6×6 k-mesh, bands at 4 k-points): 5 s on 4 vCPUs (AMD EPYC).", "Our DFT code, r²SCAN DFPT Γ-point phonons, permittivity and Born charges with their ground state (8 atoms, 196 k-points, 196-point k-mesh for the density and further k-points of its own for the field's response): 22 s on 16 vCPUs (AMD EPYC).", "pydefect, finite-size charge corrections, 26 runs: 1 to 3 s each on 4 vCPUs, summing to 58 s.", "Its runs, timed or not, include those on the perfect crystal, and any on an element, but not those behind its hull of competing phases."]}}